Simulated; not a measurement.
{"formula": "La2CF2", "space_group": "P-3m1", "property": "band gap", "method": {"name": "HSE06, without phonons or spin–orbit coupling, but for the values that name the coupling", "program": "dft", "known_error": "In our tests on 150 semiconductors to which it gave 1 to 4 eV, HSE06 missed the measured gap by 0.3 eV on average, and was up to about 1 eV too narrow in ionic ones."}, "structure": {"cell": {"a": 3.948, "c": 6.756}, "sites": [["La", "2d", "1/3", "2/3", 0.219], ["C", "1a", 0, 0, 0], ["F", "2d", "1/3", "2/3", 0.6133]], "relaxed_in": "r²SCAN", "starting_structure": "a calculated one from the Open Quantum Materials Database"}, "values": {"band_gap_eV": 1.57, "gap_type": "direct", "valence_top_at": "M", "conduction_bottom_at": "M", "least_direct_gap_eV": 1.57, "band_gap_with_spin_orbit_eV": 1.53}, "ground_state": {"method": "r²SCAN", "program": "dft", "energy_above_hull_meV_per_atom": 4, "band_gap_eV": 1.04, "magnetic_order": "none"}, "notes_on_the_results": {"notes": ["The gap with spin–orbit coupling is HSE06's, less the 0.04 eV that the coupling takes from the gap in r²SCAN on this structure."]}, "run_times": {"this_property": ["HSE06 single point with band energies (5 atoms, 196 k-points, bands at 4 k-points): 16 s on 16 vCPUs (AMD EPYC).", "r²SCAN+SOC single point with band energies (5 atoms, 144 k-points, with a search for the band edges over many further k-points): 8 s on 16 vCPUs (AMD EPYC).", "Together these used 6.4 vCPU-minutes.", "Of these, the runs added for a study of the band edges with spin–orbit coupling (methods run: r²SCAN+SOC) used 2.1 vCPU-minutes.", "A calculation may also rest on runs that weren't added for it."]}}